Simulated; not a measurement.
{"formula": "Ni5PdSe12", "space_group": "C2/m", "property": "orbital make-up of the electronic states", "method": {"name": "r²SCAN+rVV10, with Löwdin's projections of the states", "program": "our DFT code", "known_error": "In our tests on 61 crystals, our DFT code and VASP agreed within 0.05 eV on a centre and 1 point on a share nine times in ten, but another choice of orbitals often changes a share by 10 to 60% of itself, and typically moves a centre by 0.1 eV, or by 0.3 for an early metal's d and 0.7 for a metal's p."}, "notes": ["Our DFT code projects the states on free atoms' orbitals, made orthogonal by Löwdin's method, and our own script averages over energy, so counts and shares are approximate.", "A shell's centre is the mean energy of the middle 80% of its filled states, over all its element's atoms, and its marks are the means around their 10% and 90% points. Its count includes its share of the bonds, so a formally empty shell has one too.", "Energies are from the Fermi level, and states are counted down to −12 eV, or −17 for Se 4p. A shell may have gaps between its marks, so its centre is a mean and needn't be a level. Weight in a distant band can pull a mark far out, and the centre too.", "Densities of states are of both spins, and are converged to about 5%, except beside narrow peaks and in dips. Those at the Fermi level are averaged over about 0.1 eV, so beside a steep edge they take in its tail.", "The rest of the states lies in shells that aren't named, such as most elements' outer s, or in no orbital, as between the atoms. Most metals' empty p shells aren't projected on, so their neighbours' counts and shares take in part of that weight.", "These states are calculated without spin–orbit coupling, which would split Se 4p."], "values": {"filled_shells": {"Ni 3d": {"electrons_per_atom": 8.6, "centre_eV": -2.94, "lower_mark_eV": -4.6, "upper_mark_eV": -1.7}, "Pd 4d": {"electrons_per_atom": 8.7, "centre_eV": -4.25, "lower_mark_eV": -5.9, "upper_mark_eV": -2.3}, "Se 4p": {"electrons_per_atom": 4.3, "centre_eV": -3.7, "lower_mark_eV": -6.1, "upper_mark_eV": -1.1}}, "states_at_the_fermi_level_per_eV_per_atom": 0.4, "mean_states_per_eV_per_atom_in_ranges_from_the_fermi_level": {"−1.5 to 0 eV": 0.41, "−0.3 to 0 eV": 0.25, "0 to 0.3 eV": 0.52, "0 to 1.5 eV": 0.78}, "shares_at_the_fermi_level_percent": {"Se 4p": 58, "Ni 3d": 33, "Pd 4d": 4, "the rest": 5}, "states_at_the_fermi_level_per_eV_per_atom_of_its_element": {"Ni 3d": 0.47, "Pd 4d": 0.28, "Se 4p": 0.35}}, "structure": {"cell": {"a": 6.153, "b": 10.658, "c": 10.637, "beta": 101.05}, "sites": [["Ni", "2a", 0, 0, 0], ["Ni", "4g", 0, 0.3331, 0], ["Ni", "4h", 0, 0.1667, 0.5], ["Pd", "2d", 0, 0.5, 0.5], ["Se", "4i", 0.1108, 0, 0.3785], ["Se", "4i", 0.2954, 0, 0.8839], ["Se", "8j", 0.134, 0.3256, 0.3783], ["Se", "8j", 0.2059, 0.1664, 0.1174]], "relaxed_in": "r²SCAN+rVV10", "starting_structure": "a calculated one from the Alexandria database"}, "ground_state": {"method": "r²SCAN+rVV10", "program": "our DFT code", "energy_above_hull_meV_per_atom": 16, "magnetic_order": "none"}, "notes_on_the_results": {"notes": ["Within 1.5 eV of the Fermi level the density of states, per eV and atom and averaged over about 0.1 eV, is highest (1.15) at +1.20 eV. Within 1.5 eV of the Fermi level it is lowest (0.19) at −0.25 eV."]}, "run_times": {"this_property": ["Our DFT code, r²SCAN+rVV10 single point with density of states (18 atoms, 196 k-points, 1,183-point k-mesh for the density of states): 3.2 min on 16 vCPUs (Intel Xeon)."]}}